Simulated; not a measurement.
{"series": "A metal's adatom takes a ligand from the terrace and desorbs (the metal and its face: Mo on Mo(110); the element that it takes: Cl; the atoms of that element that it already has: 1; its other ligands, which are O atoms: 0)", "what_changes": "the atoms of that element on the cell's terrace", "about": "These values are gathered from the members' own records, and the series may have further members that aren't given here. A pair of members is compared in the methods that have both. The methods disagree on it if two put it in opposite orders, each by more than any stated margin, and it's otherwise too close to tell if one is within that margin. Signs are counted likewise. A percentage is null where the mean size is within the margin. Agreement between methods doesn't show that they're right.", "quantities": [{"quantity": "the reaction energy of the ligand's uptake, to the lowest adsorbed product found, in eV", "methods_and_checks": ["Plane-wave PAW DFT on slabs in the DFT code, with no zero-point terms. A learned potential proposed the structures, r²SCAN+rVV10 converged them, and any other method is a single point on those. This sort of step hasn't been checked against measurements. In a related check of 14 measured bonds of H, O, Cl and I atoms to metals, r²SCAN+rVV10 overbound by a mean 12% (28% in the four with a halogen), where RPBE erred by 5%. RPBE has no dispersion term, so can put a state that dispersion binds, as it does a large adsorbed molecule, far too high. The methods' agreement is therefore also counted without it."], "members": [{"member": "1", "note": "Its own record lists a doubt. It counts from a form of the surface 0.18 eV below the prepared one.", "r²SCAN+rVV10": 0.08, "rev-vdW-DF2": 0.0, "RPBE": -0.06}, {"member": "4", "note": "Its own record lists a doubt.", "r²SCAN+rVV10": -0.16, "rev-vdW-DF2": -0.23, "RPBE": -0.31}], "agreement": {"margin": 0.03, "all methods but RPBE": {"on_each_member's_sign": {"agree": 1, "disagree": 0, "too_close_to_tell": 1}, "on_each_pair's_order": {"agree": 1, "disagree": 0}}, "all methods": {"on_each_member's_sign": {"agree": 1, "disagree": 1}, "on_each_pair's_order": {"agree": 1, "disagree": 0}}, "rev-vdW-DF2 against r²SCAN+rVV10": {"on_each_member's_sign": {"agree": 1, "disagree": 0, "too_close_to_tell": 1}, "on_each_pair's_order": {"agree": 1, "disagree": 0}, "mean_difference": -0.075, "mean_absolute_difference_as_percent_of_the_mean_size": 62.5, "mean_absolute_difference_in_changes_between_members_as_percent_of_their_mean_size": 4.2}, "RPBE against r²SCAN+rVV10": {"on_each_member's_sign": {"agree": 1, "disagree": 1}, "on_each_pair's_order": {"agree": 1, "disagree": 0}, "mean_difference": -0.145, "mean_absolute_difference_as_percent_of_the_mean_size": 120.8, "mean_absolute_difference_in_changes_between_members_as_percent_of_their_mean_size": 4.2}}}, {"quantity": "the desorption energy of the lowest adsorbed product found, in eV", "methods_and_checks": ["Plane-wave PAW DFT on slabs in the DFT code, with no zero-point terms. A learned potential proposed the structures, r²SCAN+rVV10 converged them, and any other method is a single point on those. This sort of step hasn't been checked against measurements. In a related check of 14 measured bonds of H, O, Cl and I atoms to metals, r²SCAN+rVV10 overbound by a mean 12% (28% in the four with a halogen), where RPBE erred by 5%. RPBE has no dispersion term, so can put a state that dispersion binds, as it does a large adsorbed molecule, far too high. The methods' agreement is therefore also counted without it."], "members": [{"member": "1", "note": "Its own record lists a doubt.", "r²SCAN+rVV10": 5.68, "rev-vdW-DF2": 6.05, "RPBE": 4.55}, {"member": "4", "note": "Its own record lists a doubt.", "r²SCAN+rVV10": 5.78, "rev-vdW-DF2": 6.14, "RPBE": 4.53}], "agreement": {"margin": 0.03, "all methods but RPBE": {"on_each_member's_sign": {"agree": 2, "disagree": 0}, "on_each_pair's_order": {"agree": 1, "disagree": 0}}, "all methods": {"on_each_member's_sign": {"agree": 2, "disagree": 0}, "on_each_pair's_order": {"agree": 0, "disagree": 0, "too_close_to_tell": 1}}, "rev-vdW-DF2 against r²SCAN+rVV10": {"on_each_member's_sign": {"agree": 2, "disagree": 0}, "on_each_pair's_order": {"agree": 1, "disagree": 0}, "mean_difference": 0.365, "mean_absolute_difference_as_percent_of_the_mean_size": 6.4, "mean_absolute_difference_in_changes_between_members_as_percent_of_their_mean_size": 10.0}, "RPBE against r²SCAN+rVV10": {"on_each_member's_sign": {"agree": 2, "disagree": 0}, "on_each_pair's_order": {"agree": 0, "disagree": 0, "too_close_to_tell": 1}, "mean_difference": -1.19, "mean_absolute_difference_as_percent_of_the_mean_size": 20.8, "mean_absolute_difference_in_changes_between_members_as_percent_of_their_mean_size": 120.0}}}, {"quantity": "the reaction energy, to the product in the gas, in eV", "methods_and_checks": ["Plane-wave PAW DFT on slabs in the DFT code, with no zero-point terms. A learned potential proposed the structures, r²SCAN+rVV10 converged them, and any other method is a single point on those. This sort of step hasn't been checked against measurements. In a related check of 14 measured bonds of H, O, Cl and I atoms to metals, r²SCAN+rVV10 overbound by a mean 12% (28% in the four with a halogen), where RPBE erred by 5%. RPBE has no dispersion term, so can put a state that dispersion binds, as it does a large adsorbed molecule, far too high. The methods' agreement is therefore also counted without it."], "members": [{"member": "1", "note": "Its own record lists a doubt. It counts from a form of the surface 0.18 eV below the prepared one.", "r²SCAN+rVV10": 5.76, "rev-vdW-DF2": 6.06, "RPBE": 4.49}, {"member": "4", "note": "Its own record lists a doubt.", "r²SCAN+rVV10": 5.62, "rev-vdW-DF2": 5.91, "RPBE": 4.21}], "agreement": {"margin": 0.03, "all methods but RPBE": {"on_each_member's_sign": {"agree": 2, "disagree": 0}, "on_each_pair's_order": {"agree": 1, "disagree": 0}}, "all methods": {"on_each_member's_sign": {"agree": 2, "disagree": 0}, "on_each_pair's_order": {"agree": 1, "disagree": 0}}, "rev-vdW-DF2 against r²SCAN+rVV10": {"on_each_member's_sign": {"agree": 2, "disagree": 0}, "on_each_pair's_order": {"agree": 1, "disagree": 0}, "mean_difference": 0.295, "mean_absolute_difference_as_percent_of_the_mean_size": 5.2, "mean_absolute_difference_in_changes_between_members_as_percent_of_their_mean_size": 7.1}, "RPBE against r²SCAN+rVV10": {"on_each_member's_sign": {"agree": 2, "disagree": 0}, "on_each_pair's_order": {"agree": 1, "disagree": 0}, "mean_difference": -1.34, "mean_absolute_difference_as_percent_of_the_mean_size": 23.6, "mean_absolute_difference_in_changes_between_members_as_percent_of_their_mean_size": 100.0}}}]}